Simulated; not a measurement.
{"formula": "PuPt2Si2", "space_group": "P4/nmm", "property": "Bader charges", "method": {"name": "r²SCAN, with Bader's analysis of the density", "program": "our DFT code", "known_error": "In our tests on over 100 crystals, our DFT code's and VASP's mean charges of an element differed by 0.01 e in the median, and by about 0.3 e at most, in perchlorates, where our DFT code's match a calculation with all the electrons."}, "notes": ["Sites are numbered by element in the order of the structure's list, and are given only where an element's atoms differ by 0.05 e or more.", "A Bader charge is not an oxidation state: in a salt it's usually smaller, and in an alloy it also counts how the atoms share the space.", "Our own script averages the atoms' charges, and gives any maximum of the density on a bond between two like atoms of a non-metal or metalloid to those atoms.", "Electrons between the atoms, as in an electride, count as an atom's unless the density has a maximum there.", "The values leave out spin–orbit coupling.", "The remaining notes are on the crystal's structure and ground state.", "A partly filled 5f shell has several states in r²SCAN, and a calculation can end in one that is up to 0.1 eV per atom above the lowest, with another gap and another ranking of the magnetic orders. In our tests, r²SCAN's volumes for metals with moments on plutonium ran from 6% too small to 10% too large.", "The ground state's moments on plutonium are the spins alone, without the orbital moments that spin–orbit coupling brings. The real moments on plutonium, and their order, may be quite different, and in many such metals they vanish.", "DFT can miss strong correlation in the 5f bands of plutonium, so the real states at the Fermi level may be quite different.", "r²SCAN can give a metal moments that are too large, or that the real one lacks, and can choose the wrong order."], "caution": "The crystal's structure or ground state is in some doubt; see the notes after the results.", "structure": {"origin_choice": 2, "cell": {"a": 4.227, "c": 9.79}, "sites": [["Pu", "2c", 0.25, 0.25, 0.2537], ["Pt", "2a", 0.75, 0.25, 0], ["Pt", "2c", 0.25, 0.25, 0.6212], ["Si", "2b", 0.75, 0.25, 0.5], ["Si", "2c", 0.25, 0.25, 0.8664]], "relaxed_in": "r²SCAN", "starting_structure": "a calculated one from the Materials Project"}, "values": {"mean_charges_e": {"Pu": 1.55, "Pt": -1.69, "Si": 0.91}, "charges_of_unlike_sites_e": {"Pt1": -1.25, "Pt2": -2.13, "Si1": 1.01, "Si2": 0.81}, "mean_basin_volumes_Å3": {"Pu": 19.6, "Pt": 22.5, "Si": 11.4}}, "ground_state": {"method": "r²SCAN", "program": "our DFT code", "energy_above_hull_meV_per_atom": 0, "magnetic_order": "antiferromagnetic"}, "notes_on_the_results": {"notes": ["The remaining notes are on the crystal's structure and ground state.", "In its magnetic order, a distortion shifts atoms by up to 0.03 Å, which is averaged out in the structure that is given."]}, "run_times": {"this_property": ["Our DFT code, r²SCAN single point with Bader charges (20 atoms, 288 k-points, spin-polarised): 3.8 min on 16 vCPUs (AMD EPYC)."]}}